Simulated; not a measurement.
{"material": "amorphous La₂O₃", "defect": "Ru in place of La", "method": "These results are calculated by density functional theory, in the hybrid HSE06 unless a key names another functional. The film is modelled by 6 periodic cells, with no surface, which were chosen from 9 for a low energy and a wide gap. First the learned potential PET-MAD-S 1.6 quenched them from the melt at about 400 K/ps, with springs to keep hot anions from pairing. r²SCAN then aged each by keeping whichever of over 100 local disturbances lowered it, and r²SCAN+rVV10 relaxed it to zero stress. Plain r²SCAN then relaxed its atoms once more. Each site is a random La atom of a cell. The film only relaxes about the defect, and isn't melted or annealed with it, so an impurity that was there during growth may be bonded otherwise. Our plane-wave PAW DFT code relaxed each charge at fixed volume and spin, first in r²SCAN (500 eV) from distorted starts and from the neighbouring charges' structures, and then in HSE06 (450 eV) from the best of those, at Γ. Spin–orbit coupling and zero-point motion are left out. Charged cells have Kumagai and Oba's correction, and vertical levels that of Gake et al., both in our own code, with the film's dielectric constants from perturbation theory in r²SCAN, at Γ in one to three of its cells.", "known_error": "In our tests, mostly on vacancies, H and main-group guests in oxides and nitrides, a site's thermodynamic level in HSE06 moved by 0.05 eV in VASP at the same structures (root mean square), by 0.2 in a cell four times as large, and by 0.2 with 60% more starts, which moved a mean of six sites by 0.1. Most hardly moved, and a few by 1 eV or more. Those starts moved HSE06's vertical levels by 0.4 eV, and formation energies in both HSE06 and r²SCAN by 0.2, apart from two sites in Si₃N₄. Where we compared them, HSE06's gaps of such cells lay from about 1.5 eV under measured ones (SiO₂ and AlN) to about 1 over (Nb₂O₅), so whether a level near an edge is in a real film's gap isn't settled.", "check_against_measurements": "In HSE06, eleven vertical levels in amorphous oxides were 0.9 eV from measured absorption, photoemission and detrapping energies (root mean square), which misses our bar of 0.6, though an absorption also has the attraction that these leave out. The error in a change was 1.2 eV, against 2.1 for predicting none. HSE06's thermodynamic levels in two silicate glasses failed against redox potentials in melts: under 80% of pairs were in order, and changes were worse than predicting none. A melt compensates each charge and these cells don't, and the errors follow the defect's charge, by about 1 eV for each unit.", "definitions": "A level is the Fermi level at which two relaxed charges are equal in energy, whatever barrier lies between them. A vertical level keeps the atoms of its first charge, and has no attraction between electron and hole. Each method's edges are its own highest filled and lowest empty levels of the same cell with nothing added. They can be tail states, and they and the film's own traps can lie on the miscoordinated atoms that a fast quench leaves. U is the level at which a charge gains an electron less that at which it loses one. It is given only at sites where every carrier is on or beside the defect, and the spin on the Ru changes in both steps with no bond between anions made or broken, so its mean needn't be the difference of the mean levels. A carrier counts as spread if under about half of it lies in a sphere of 15 atoms' volume. So small a cell can't hold a shallow, hydrogen-like state. A state with no unpaired electron is spin-restricted. Each method has its own state of each charge, which is the lowest that it found, except that one with a spread carrier has to be 0.7 eV lower to count, and one with a carrier trapped elsewhere 0.5 eV. Charges that weren't tried can be lower, as the film itself can trap further carriers. A bond is any contact within 0.45 Å of the covalent radii's sum that no third atom bridges at over 80°. Formation energies have the Fermi level at the method's own valence edge, and exchange atoms with hcp Ru and double hcp La. They leave out what the glass itself gained, where undoing the defect shows a gain. If the Ru held all the change, its formal valence would be the charge plus 3. An atom's spin or share is that in its Voronoi cell.", "charges_tried": ["+3", "+2", "+1", "0", "−1"], "site": "3 of 6", "place_angstrom": [1.84, 11.6, 1.88], "bonds_of_the_La_that_was_there_in_r2scan": "O at 2.39, O at 2.41, O at 2.43, O at 2.46, O at 2.50, O at 2.53 Å", "the_host_cells_atoms_by_number_of_bonds_in_r2scan": {"La": {"5": 4, "6": 26, "7": 11, "8": 1}, "O": {"3": 3, "4": 49, "5": 10, "6": 1}}, "structure_before_relaxing_made_from_the_r2scan_host": {"lattice_angstrom": [[12.016, 0.162, -0.108], [0.164, 12.496, -0.089], [-0.107, -0.09, 12.37]], "positions_angstrom": {"La1": [8.09, 1.04, 2.44], "La2": [10.42, 8.41, 5.29], "La3": [-0.1, 2.39, 2.33], "La4": [3.98, 11.62, 10.92], "La5": [6.99, 3.82, 8.95], "La6": [6.84, 1.63, 11.67], "La7": [10.46, 0.33, 5.22], "La8": [6.87, 6.96, 11.58], "La9": [8.24, 8.17, 2.29], "La10": [6.95, 2.65, 5.37], "La11": [9.88, 7.03, 9.17], "La12": [1.73, 8.96, 7.64], "La13": [0.61, 5.46, 6.5], "La14": [4.09, 5.59, 7.23], "La15": [5.44, 10.59, 2.0], "La16": [4.31, 4.54, 11.42], "La17": [10.5, 10.83, 1.85], "La18": [5.06, 8.24, 4.88], "La19": [2.74, 5.06, 3.24], "La20": [1.53, 2.1, 5.25], "La21": [10.28, 0.56, 11.14], "La22": [1.36, 2.12, 11.33], "La23": [0.82, 9.83, 11.17], "La24": [10.09, 4.97, 3.71], "La25": [1.81, 8.53, 3.94], "La26": [10.39, 3.1, 8.25], "La27": [7.29, 0.26, 8.06], "La28": [10.23, 10.38, 8.37], "La29": [7.69, 10.49, 11.68], "La30": [0.91, -0.04, 8.38], "La31": [6.61, 9.13, 8.41], "La32": [4.17, 1.62, 1.96], "La33": [3.94, 2.12, 8.11], "La34": [3.46, 7.8, 0.71], "La35": [6.62, 4.45, 1.97], "La36": [7.77, 6.21, 6.21], "La37": [7.89, 10.69, 4.97], "La38": [4.38, 11.75, 5.57], "La39": [9.56, 4.2, 12.11], "La40": [11.58, 7.22, 1.03], "La41": [1.01, 6.06, 10.17], "O42": [9.82, 9.05, 0.65], "O43": [1.26, 7.61, 11.94], "O44": [11.86, 8.51, 9.18], "O45": [8.92, 2.59, 10.29], "O46": [5.72, 7.41, 7.06], "O47": [6.34, 10.86, 6.94], "O48": [0.58, 9.56, 2.28], "O49": [10.22, 6.06, 5.81], "O50": [6.15, 2.35, 3.12], "O51": [3.91, 8.79, 2.81], "O52": [0.32, 0.38, 3.64], "O53": [2.62, 3.73, 6.58], "O54": [11.26, 2.4, 12.38], "O55": [11.62, 11.53, 9.78], "O56": [3.37, 6.47, 4.98], "O57": [8.02, 0.51, 4.67], "O58": [4.53, 4.22, 9.1], "O59": [2.13, 6.62, 8.14], "O60": [2.72, 0.95, 9.76], "O61": [5.93, 1.59, 9.54], "O62": [8.09, 8.43, 10.17], "O63": [5.25, 2.86, 0.33], "O64": [6.81, 4.64, 11.18], "O65": [5.87, 10.48, 10.16], "O66": [5.72, 10.38, 4.26], "O67": [11.59, 5.16, 8.44], "O68": [8.32, 2.35, 7.31], "O69": [7.88, 10.73, 2.4], "O70": [11.08, 4.86, 1.6], "O71": [0.34, 4.13, 4.52], "O72": [11.8, 1.82, 9.55], "O73": [8.12, 6.11, 1.14], "O74": [1.67, 6.81, 2.33], "O75": [3.26, 9.58, 5.79], "O76": [7.74, 4.77, 4.2], "O77": [6.17, 4.46, 6.73], "O78": [0.59, 7.74, 5.82], "O79": [8.89, 12.37, 12.69], "O80": [10.71, 6.13, 11.22], "O81": [5.46, 1.21, 6.56], "O82": [3.86, 12.18, 3.16], "O83": [8.54, 5.4, 8.36], "O84": [1.99, 4.29, 11.29], "O85": [2.57, 0.61, 6.73], "O86": [9.27, 11.73, 6.82], "O87": [14.35, 10.63, 9.37], "O88": [2.57, 0.74, 0.43], "O89": [5.75, -0.14, 0.42], "O90": [3.02, 10.16, 12.54], "O91": [4.43, 5.47, 1.65], "O92": [7.6, 8.12, 4.58], "O93": [12.02, 11.83, 0.25], "O94": [8.65, 11.66, 9.81], "O95": [4.6, 6.82, 11.29], "O96": [10.21, 10.54, 4.2], "O97": [9.96, 2.22, 3.42], "O98": [6.44, 8.77, 0.72], "O99": [10.35, 7.37, 3.17], "O100": [0.09, 10.6, 7.09], "O101": [2.34, 2.74, 2.95], "O102": [8.15, 2.97, 0.99], "O103": [11.69, 1.76, 6.62], "O104": [8.92, 8.48, 7.31], "Ru105": [1.84, 11.6, 1.88]}}, "gap_in_hse06_ev": 4.67, "gap_in_r2scan_ev": 3.67, "levels": [{"charges": "+3/+2", "above_valence_edge_in_hse06_ev": 0.54, "below_conduction_edge_in_hse06_ev": 4.13, "above_valence_edge_in_r2scan_ev": 0.21}, {"charges": "+2/+1", "above_valence_edge_in_hse06_ev": 2.2, "below_conduction_edge_in_hse06_ev": 2.47, "above_valence_edge_in_r2scan_ev": 1.69}, {"charges": "+1/0", "above_valence_edge_in_hse06_ev": 2.39, "below_conduction_edge_in_hse06_ev": 2.27, "above_valence_edge_in_r2scan_ev": 1.68}, {"charges": "0/−1", "above_valence_edge_in_hse06_ev": 2.87, "below_conduction_edge_in_hse06_ev": 1.8, "above_valence_edge_in_r2scan_ev": 2.2}], "vertical_levels": [{"from_charge": "+3", "to_charge": "+2", "above_valence_edge_in_hse06_ev": 1.51, "below_conduction_edge_in_hse06_ev": 3.16}, {"from_charge": "+2", "to_charge": "+3", "above_valence_edge_in_hse06_ev": -0.25, "below_conduction_edge_in_hse06_ev": 4.91, "notes_on_hse06": ["Here it lies within the valence band."]}, {"from_charge": "+2", "to_charge": "+1", "above_valence_edge_in_hse06_ev": 3.22, "below_conduction_edge_in_hse06_ev": 1.45}, {"from_charge": "+1", "to_charge": "+2", "above_valence_edge_in_hse06_ev": 1.09, "below_conduction_edge_in_hse06_ev": 3.58}, {"from_charge": "+1", "to_charge": "0", "above_valence_edge_in_hse06_ev": 3.8, "below_conduction_edge_in_hse06_ev": 0.87}, {"from_charge": "0", "to_charge": "+1", "above_valence_edge_in_hse06_ev": 0.58, "below_conduction_edge_in_hse06_ev": 4.09}, {"from_charge": "0", "to_charge": "−1", "above_valence_edge_in_hse06_ev": 3.98, "below_conduction_edge_in_hse06_ev": 0.69}, {"from_charge": "−1", "to_charge": "0", "above_valence_edge_in_hse06_ev": 1.77, "below_conduction_edge_in_hse06_ev": 2.9}], "u_by_charge_in_hse06_ev": {"+2": 1.66, "+1": 0.2, "0": 0.48}, "states_in_hse06": [{"charge": "+3", "unpaired_electrons": 2, "carriers": "on or beside the defect", "lowest_of_the_charges_tried_at_fermi_levels": "below 0.54 eV", "formation_energy_in_r2scan_ev": 2.98, "correction_included_in_hse06_ev": 0.31, "bonds_of_the_added_Ru": "O at 1.83, O at 1.85, O at 1.86, O at 1.96, O at 1.98, O at 2.06 Å", "atoms_with_most_spin": [{"atom": "Ru105", "spin": 1.34}, {"atom": "O52", "spin": 0.32, "from_the_added_atom_angstrom": 1.9, "bonds": "Ru at 1.86, La at 2.50, La at 2.75 Å"}, {"atom": "O90", "spin": 0.1, "from_the_added_atom_angstrom": 2.1, "bonds": "Ru at 2.06, La at 2.41, La at 2.52, La at 2.94 Å"}], "other_minima": [{"uncorrected_energy_over_this_in_hse06_ev": 0.01, "unpaired_electrons": 4}], "unpaired_electrons_tried_in_either_method": [0, 2, 4], "starts": {"HSE06": 2, "r²SCAN": 16}, "largest_force_ev_per_angstrom": 0.042, "relaxed_positions_of_atoms_that_moved_over_0.15_angstrom": {"La1": [8.06, 0.89, 2.43], "La3": [0.03, 2.16, 2.21], "La4": [4.14, 11.63, 10.7], "La7": [10.38, 0.12, 5.39], "La9": [8.4, 8.34, 2.26], "La17": [10.75, 11.13, 1.86], "La20": [1.47, 2.26, 5.41], "La24": [10.16, 5.1, 3.68], "La25": [1.89, 8.72, 3.92], "La31": [6.72, 9.03, 8.36], "La34": [3.42, 7.59, 0.82], "La37": [7.75, 10.75, 4.88], "La38": [4.35, 11.68, 5.85], "O42": [10.13, 9.17, 0.82], "O48": [1.19, 10.02, 1.98], "O50": [6.02, 2.29, 3.17], "O51": [4.02, 8.69, 2.77], "O52": [0.71, -0.1, 3.02], "O63": [5.04, 2.75, 0.35], "O65": [5.99, 10.57, 9.97], "O66": [5.52, 10.68, 4.17], "O69": [7.78, 10.87, 2.43], "O76": [7.84, 4.6, 4.23], "O78": [0.6, 7.86, 5.72], "O79": [9.06, 12.27, 12.69], "O82": [3.41, 11.93, 2.54], "O86": [9.13, 11.54, 6.79], "O88": [2.04, 0.94, 0.85], "O89": [5.81, -0.22, 0.27], "O90": [2.93, 10.61, 12.51], "O91": [4.3, 5.41, 1.72], "O93": [12.37, 11.92, 0.2], "O95": [4.63, 6.78, 11.44], "O97": [10.29, 1.16, 3.07], "O98": [6.63, 8.89, 0.63], "O101": [2.38, 2.74, 3.18], "Ru105": [1.89, 11.68, 1.55]}}, {"charge": "+2", "unpaired_electrons": 3, "carriers": "on or beside the defect", "lowest_of_the_charges_tried_at_fermi_levels": "above 0.54 eV and below 2.20 eV", "formation_energy_in_r2scan_ev": 3.19, "correction_included_in_hse06_ev": 0.07, "bonds_of_the_added_Ru": "O at 1.86, O at 1.94, O at 1.96, O at 1.99, O at 1.99, O at 2.06 Å", "atoms_with_most_spin": [{"atom": "Ru105", "spin": 2.06}, {"atom": "O52", "spin": 0.25, "from_the_added_atom_angstrom": 1.9, "bonds": "Ru at 1.86, La at 2.41, La at 2.71 Å"}, {"atom": "O82", "spin": 0.19, "from_the_added_atom_angstrom": 1.9, "bonds": "Ru at 1.94, La at 2.40, La at 2.44 Å"}, {"atom": "O48", "spin": 0.12, "from_the_added_atom_angstrom": 2.0, "bonds": "Ru at 1.96, La at 2.30, La at 2.54 Å"}], "unpaired_electrons_tried_in_either_method": [1, 3], "starts": {"HSE06": 1, "r²SCAN": 10}, "largest_force_ev_per_angstrom": 0.043, "relaxed_positions_of_atoms_that_moved_over_0.15_angstrom": {"La1": [8.07, 0.88, 2.44], "La3": [0.05, 2.18, 2.2], "La4": [4.15, 11.63, 10.68], "La7": [10.37, 0.13, 5.38], "La9": [8.38, 8.35, 2.25], "La17": [10.8, 11.12, 1.86], "La19": [2.68, 5.13, 3.36], "La20": [1.46, 2.26, 5.41], "La24": [10.16, 5.1, 3.67], "La25": [1.89, 8.8, 3.85], "La31": [6.73, 9.04, 8.35], "La32": [4.04, 1.64, 2.08], "La34": [3.41, 7.57, 0.81], "La37": [7.76, 10.73, 4.88], "La38": [4.35, 11.68, 5.78], "O42": [10.1, 9.17, 0.81], "O48": [1.14, 10.01, 2.03], "O51": [4.03, 8.66, 2.76], "O52": [0.68, -0.02, 2.94], "O56": [3.57, 6.44, 5.0], "O63": [5.1, 2.75, 0.37], "O65": [5.98, 10.54, 9.97], "O66": [5.55, 10.6, 4.18], "O69": [7.76, 10.88, 2.44], "O73": [8.06, 6.18, 1.26], "O76": [7.85, 4.6, 4.23], "O78": [0.61, 7.85, 5.69], "O79": [9.04, 12.29, 12.68], "O82": [3.46, 11.93, 2.58], "O86": [9.13, 11.54, 6.79], "O88": [2.08, 1.05, 0.82], "O89": [5.82, -0.26, 0.22], "O90": [2.91, 10.65, 12.47], "O91": [4.3, 5.4, 1.7], "O93": [12.32, 11.91, 0.15], "O97": [10.28, 1.24, 3.11], "O98": [6.6, 8.89, 0.63], "O101": [2.39, 2.77, 3.21], "Ru105": [1.87, 11.74, 1.48]}}, {"charge": "+1", "unpaired_electrons": 2, "carriers": "on or beside the defect", "lowest_of_the_charges_tried_at_fermi_levels": "above 2.20 eV and below 2.39 eV", "formation_energy_in_r2scan_ev": 4.88, "correction_included_in_hse06_ev": -0.02, "bonds_of_the_added_Ru": "O at 1.85, O at 2.02, O at 2.06, O at 2.07, O at 2.08, O at 2.17 Å", "atoms_with_most_spin": [{"atom": "Ru105", "spin": 1.48}, {"atom": "O52", "spin": 0.29, "from_the_added_atom_angstrom": 1.9, "bonds": "Ru at 1.85, La at 2.40, La at 2.78 Å"}, {"atom": "O90", "spin": 0.1, "from_the_added_atom_angstrom": 2.1, "bonds": "Ru at 2.07, La at 2.39, La at 2.46, La at 2.86 Å"}], "other_minima": [{"uncorrected_energy_over_this_in_hse06_ev": 0.63, "unpaired_electrons": 4}, {"uncorrected_energy_over_this_in_hse06_ev": 0.91, "unpaired_electrons": 2}], "unpaired_electrons_tried_in_either_method": [0, 2, 4], "starts": {"HSE06": 3, "r²SCAN": 18}, "largest_force_ev_per_angstrom": 0.026, "relaxed_positions_of_atoms_that_moved_over_0.15_angstrom": {"La1": [8.05, 0.85, 2.44], "La3": [0.05, 2.16, 2.18], "La4": [4.18, 11.66, 10.67], "La7": [10.37, 0.11, 5.38], "La9": [8.35, 8.36, 2.25], "La15": [5.29, 10.58, 1.89], "La17": [10.83, 11.12, 1.87], "La19": [2.64, 5.14, 3.39], "La20": [1.45, 2.25, 5.41], "La23": [0.99, 9.95, 11.26], "La24": [10.17, 5.12, 3.67], "La25": [1.86, 8.86, 3.8], "La27": [7.21, 0.13, 8.09], "La31": [6.72, 9.06, 8.32], "La32": [4.0, 1.65, 2.11], "La34": [3.41, 7.52, 0.82], "La37": [7.77, 10.7, 4.88], "O42": [10.05, 9.19, 0.8], "O44": [11.82, 8.44, 9.03], "O47": [6.23, 10.78, 6.84], "O48": [1.05, 9.98, 2.03], "O51": [4.0, 8.65, 2.75], "O52": [0.73, 0.03, 3.05], "O56": [3.57, 6.39, 5.03], "O65": [5.99, 10.55, 9.94], "O66": [5.6, 10.46, 4.17], "O68": [8.27, 2.22, 7.41], "O69": [7.75, 10.89, 2.44], "O71": [0.27, 4.2, 4.64], "O73": [8.04, 6.18, 1.25], "O76": [7.86, 4.6, 4.24], "O78": [0.62, 7.86, 5.7], "O82": [3.62, 12.01, 2.82], "O86": [9.14, 11.51, 6.8], "O88": [2.05, 1.22, 0.87], "O89": [5.84, -0.27, 0.19], "O90": [2.94, 10.77, 12.51], "O91": [4.27, 5.39, 1.71], "O93": [12.3, 12.0, 0.19], "O97": [10.26, 1.18, 3.08], "O98": [6.59, 8.89, 0.62], "O101": [2.38, 2.8, 3.28], "Ru105": [1.87, 11.83, 1.55]}}, {"charge": "0", "unpaired_electrons": 3, "carriers": "on or beside the defect", "lowest_of_the_charges_tried_at_fermi_levels": "above 2.39 eV and below 2.87 eV", "formation_energy_in_r2scan_ev": 6.56, "bonds_of_the_added_Ru": "O at 1.91, O at 1.96, O at 1.99, O at 2.00 Å", "atoms_with_most_spin": [{"atom": "Ru105", "spin": 2.26}, {"atom": "O52", "spin": 0.24, "from_the_added_atom_angstrom": 1.9, "bonds": "Ru at 1.91, La at 2.38, La at 2.61 Å"}, {"atom": "O82", "spin": 0.18, "from_the_added_atom_angstrom": 2.0, "bonds": "Ru at 1.96, La at 2.45, La at 2.67, La at 2.69 Å"}, {"atom": "O93", "spin": 0.16, "from_the_added_atom_angstrom": 2.0, "bonds": "Ru at 1.99, La at 2.40, La at 2.52, La at 2.82, La at 3.11 Å"}], "other_minima": [{"uncorrected_energy_over_this_in_hse06_ev": 0.25, "unpaired_electrons": 3}, {"uncorrected_energy_over_this_in_hse06_ev": 0.32, "unpaired_electrons": 1}], "unpaired_electrons_tried_in_either_method": [1, 3, 5], "starts": {"HSE06": 4, "r²SCAN": 20}, "largest_force_ev_per_angstrom": 0.041, "relaxed_positions_of_atoms_that_moved_over_0.15_angstrom": {"La1": [8.18, 0.85, 2.48], "La2": [10.4, 8.57, 5.46], "La3": [-0.04, 2.35, 2.16], "La4": [4.27, 11.56, 10.59], "La7": [10.44, -0.02, 5.43], "La8": [6.99, 6.96, 11.74], "La9": [8.3, 8.45, 2.33], "La10": [6.96, 2.53, 5.46], "La11": [9.78, 6.9, 9.03], "La13": [0.49, 5.75, 6.57], "La15": [5.26, 10.7, 1.82], "La16": [4.42, 4.42, 11.43], "La17": [10.84, 11.04, 1.88], "La18": [4.91, 8.33, 4.85], "La19": [2.51, 5.23, 3.38], "La20": [1.35, 2.36, 5.5], "La23": [1.14, 10.13, 11.57], "La24": [10.16, 5.32, 3.66], "La25": [1.65, 9.02, 3.61], "La27": [7.16, 0.05, 8.14], "La28": [10.26, 10.31, 8.51], "La31": [6.68, 9.02, 8.26], "La32": [4.06, 2.12, 2.19], "La34": [3.33, 7.87, 0.63], "La35": [6.75, 4.36, 2.14], "La37": [7.66, 10.74, 4.88], "La38": [4.21, 11.8, 5.51], "La40": [11.54, 7.45, 0.87], "O42": [9.72, 9.28, 0.64], "O43": [1.26, 7.78, 11.61], "O44": [11.59, 8.23, 8.36], "O47": [6.14, 10.76, 6.78], "O48": [0.5, 9.34, 1.46], "O49": [10.18, 6.29, 5.82], "O50": [6.25, 2.22, 3.19], "O52": [0.84, -1.19, 3.44], "O53": [2.52, 3.78, 6.76], "O54": [11.32, 2.52, 12.24], "O55": [11.72, 11.39, 9.99], "O56": [3.51, 6.41, 5.05], "O57": [8.17, 0.54, 4.78], "O63": [5.25, 2.69, 0.27], "O65": [6.13, 10.71, 9.75], "O66": [5.48, 10.54, 4.1], "O68": [8.24, 2.16, 7.47], "O69": [7.66, 11.01, 2.45], "O70": [11.1, 4.7, 1.66], "O71": [0.21, 4.36, 4.73], "O73": [8.13, 6.21, 1.34], "O74": [1.64, 6.91, 2.14], "O75": [3.13, 9.68, 5.69], "O76": [7.92, 4.59, 4.26], "O78": [0.63, 7.95, 5.54], "O79": [9.09, 12.31, 12.7], "O82": [3.57, 12.42, 2.97], "O83": [8.57, 5.21, 8.17], "O86": [9.1, 11.38, 6.84], "O87": [14.43, 10.69, 9.2], "O88": [2.27, 1.27, 0.85], "O89": [5.93, -0.36, 0.08], "O90": [3.41, 10.09, 12.25], "O91": [4.36, 4.63, 2.15], "O92": [7.43, 8.18, 4.54], "O93": [12.43, 12.25, 0.55], "O94": [8.82, 11.77, 9.82], "O95": [4.72, 6.64, 11.74], "O96": [10.07, 10.44, 4.09], "O97": [10.51, 1.06, 3.13], "O98": [6.58, 8.95, 0.68], "O99": [10.4, 7.54, 3.12], "O100": [-0.06, 10.75, 7.08], "O101": [2.1, 2.87, 3.29], "O102": [8.24, 2.9, 1.09], "O103": [11.52, 1.7, 6.61], "O104": [8.74, 8.38, 7.34], "Ru105": [1.89, 12.28, 1.97]}}, {"charge": "−1", "unpaired_electrons": 2, "carriers": "on or beside the defect", "lowest_of_the_charges_tried_at_fermi_levels": "above 2.87 eV", "formation_energy_in_r2scan_ev": 8.76, "correction_included_in_hse06_ev": 0.11, "bonds_of_the_added_Ru": "O at 1.92, O at 2.03, O at 2.09, O at 2.13 Å", "atoms_with_most_spin": [{"atom": "Ru105", "spin": 1.6}, {"atom": "O52", "spin": 0.21, "from_the_added_atom_angstrom": 1.9, "bonds": "Ru at 1.92, La at 2.35, La at 2.66 Å"}, {"atom": "O88", "spin": 0.12, "from_the_added_atom_angstrom": 2.0, "bonds": "Ru at 2.03, La at 2.35, La at 2.39, La at 2.80 Å"}], "other_minima": [{"uncorrected_energy_over_this_in_hse06_ev": 0.05, "unpaired_electrons": 2}, {"uncorrected_energy_over_this_in_hse06_ev": 0.38, "unpaired_electrons": 0}, {"uncorrected_energy_over_this_in_hse06_ev": 0.73, "unpaired_electrons": 4}], "unpaired_electrons_tried_in_either_method": [0, 2, 4], "starts": {"HSE06": 4, "r²SCAN": 23}, "largest_force_ev_per_angstrom": 0.011, "relaxed_positions_of_atoms_that_moved_over_0.15_angstrom": {"La1": [8.11, 0.84, 2.49], "La2": [10.4, 8.54, 5.47], "La3": [-0.03, 2.13, 2.07], "La4": [4.27, 11.56, 10.57], "La7": [10.43, -0.03, 5.43], "La8": [6.97, 6.95, 11.73], "La9": [8.27, 8.42, 2.33], "La10": [6.96, 2.53, 5.46], "La11": [9.77, 6.88, 9.02], "La13": [0.5, 5.77, 6.61], "La15": [5.2, 10.72, 1.83], "La16": [4.41, 4.42, 11.44], "La17": [10.78, 11.08, 1.9], "La18": [4.89, 8.3, 4.83], "La19": [2.46, 5.24, 3.34], "La20": [1.35, 2.37, 5.46], "La22": [1.39, 2.25, 11.21], "La23": [1.13, 10.25, 11.74], "La24": [10.2, 5.27, 3.66], "La25": [1.63, 9.07, 3.6], "La27": [7.17, 0.03, 8.14], "La28": [10.28, 10.3, 8.52], "La31": [6.67, 9.01, 8.25], "La32": [4.01, 2.08, 2.18], "La34": [3.32, 7.87, 0.6], "La35": [6.72, 4.35, 2.14], "La37": [7.67, 10.7, 4.89], "La38": [4.19, 11.81, 5.44], "La40": [11.51, 7.49, 0.87], "O42": [9.68, 9.29, 0.65], "O43": [1.23, 7.86, 11.62], "O44": [11.59, 8.19, 8.3], "O47": [6.17, 10.75, 6.78], "O48": [0.45, 9.39, 1.46], "O49": [10.17, 6.26, 5.83], "O52": [0.84, -1.18, 3.47], "O53": [2.53, 3.75, 6.77], "O54": [11.32, 2.55, 12.17], "O55": [11.75, 11.37, 10.0], "O56": [3.49, 6.37, 5.04], "O57": [8.14, 0.52, 4.8], "O63": [5.27, 2.7, 0.29], "O65": [6.13, 10.7, 9.75], "O66": [5.5, 10.47, 4.11], "O68": [8.24, 2.15, 7.47], "O69": [7.66, 11.01, 2.46], "O70": [11.08, 4.62, 1.68], "O71": [0.26, 4.41, 4.77], "O73": [8.1, 6.2, 1.32], "O74": [1.61, 6.94, 2.11], "O75": [3.13, 9.67, 5.67], "O76": [7.93, 4.58, 4.26], "O78": [0.64, 7.96, 5.53], "O82": [3.71, 12.42, 3.01], "O83": [8.57, 5.19, 8.17], "O84": [2.07, 4.42, 11.2], "O86": [9.13, 11.36, 6.86], "O87": [14.49, 10.72, 9.12], "O88": [2.28, 1.23, 0.76], "O89": [5.9, -0.36, 0.08], "O90": [3.44, 10.08, 12.25], "O91": [4.33, 4.68, 2.09], "O92": [7.41, 8.14, 4.54], "O93": [12.23, 12.37, 0.56], "O94": [8.84, 11.73, 9.81], "O95": [4.7, 6.64, 11.69], "O96": [10.07, 10.41, 4.12], "O97": [10.44, 1.0, 3.13], "O98": [6.57, 8.93, 0.68], "O100": [-0.05, 10.75, 7.08], "O101": [2.06, 2.88, 3.25], "O103": [11.5, 1.73, 6.57], "O104": [8.73, 8.36, 7.33], "Ru105": [1.89, 12.27, 1.98]}}]}